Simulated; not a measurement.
{"formula": "Ta3Ru4", "space_group": "Pnma", "property": "Mössbauer parameters", "of": {"nucleus": "99Ru"}, "method": {"name": "r²SCAN", "program": "dft", "known_error": "In our tests its isomer shifts missed 11 measured ones by 0.06 mm/s on average, of a range of 1.9."}, "notes": ["The parameters are for atoms at rest. Velocities are for the γ ray of 89.4 keV. The coupling is eQVzz, for the excited level's tabulated quadrupole moment Q of +231 mb (Stone, IAEA, INDC(NDS)-0833, 2021). A site's number counts its element's sites in the structure's order.", "The isomer shift is against Ru metal, from the density at the nucleus by a straight line that is fitted to the measured shifts of 11 sites. Four of those are complex ions, which we calculated in salts of our own choice. We haven't compared this nucleus's calculated couplings with measured ones.", "Spin–orbit coupling is left out, which can move the gradients at and beside Ta. In our tests it moved some heavy elements' by next to nothing, and Bi's in Bi₂Se₃ by over half.", "Where the asymmetry is near 1, the signs and Vzz's axis say little."], "structure": {"cell": {"a": 5.425, "b": 4.358, "c": 18.376}, "sites": [["Ta", "4c", 0.0023, 0.25, 0.108], ["Ta", "4c", 0.164, 0.25, 0.534], ["Ta", "4c", 0.343, 0.25, 0.8102], ["Ru", "4c", 0.0011, 0.25, 0.3938], ["Ru", "4c", 0.17, 0.25, 0.9635], ["Ru", "4c", 0.3245, 0.25, 0.6677], ["Ru", "4c", 0.3729, 0.25, 0.2621]], "relaxed_in": "r²SCAN", "starting_structure": "a guess, made by putting other elements into another crystal's structure, and relaxing or resizing it with learned potentials"}, "values": {"sites": {"Ru1": {"isomer_shift_mm_per_s": -0.1, "quadrupole_coupling_mm_per_s": -0.26, "Vzz_1e21_V_per_m2": -3.36, "asymmetry": 0.89, "Vzz_axis": "at 58° to its shortest bond (to Ta)"}, "Ru2": {"isomer_shift_mm_per_s": -0.03, "quadrupole_coupling_mm_per_s": -0.2, "Vzz_1e21_V_per_m2": -2.56, "asymmetry": 0.45, "Vzz_axis": "towards a neighbouring Ta"}, "Ru3": {"isomer_shift_mm_per_s": -0.06, "quadrupole_coupling_mm_per_s": 0.39, "Vzz_1e21_V_per_m2": 5.09, "asymmetry": 0.71, "Vzz_axis": "at 18° to its shortest bond (to Ta)"}, "Ru4": {"isomer_shift_mm_per_s": -0.09, "quadrupole_coupling_mm_per_s": -0.46, "Vzz_1e21_V_per_m2": -5.94, "asymmetry": 0.72, "Vzz_axis": "towards a neighbouring Ru"}}, "mean_isomer_shift_mm_per_s": -0.07}, "ground_state": {"method": "r²SCAN", "program": "dft", "energy_above_hull_meV_per_atom": 10, "magnetic_order": "none"}, "notes_on_the_results": {"notes": ["At Ru2, a coarser mesh of k-points changes the quadrupole coupling by 0.01 mm/s.", "By Löwdin's projections, Ru1's d orbitals hold 7.35 electrons, and dxy + dx²−y² − (dxz + dyz)/2 − dz² is −0.06, with z along the axis of Vzz; Ru3's d orbitals hold 7.36 electrons, and dxy + dx²−y² − (dxz + dyz)/2 − dz² is +0.06, with z along the axis of Vzz; Ru4's d orbitals hold 7.31 electrons, and dxy + dx²−y² − (dxz + dyz)/2 − dz² is −0.03, with z along the axis of Vzz. These counts move charge from anions to cations, so they compare only between sites with like neighbours, and to about 0.03 electron. A positive imbalance makes Vzz more positive, but uneven p orbitals, which aren't counted, often outweigh it."]}, "run_times": {"this_property": ["r²SCAN single point with electric field gradients, 2 runs (28 atoms): 34 s (140 k-points) and 38 s (224 k-points) on 16 vCPUs (Intel Xeon).", "r²SCAN single point (28 atoms, 216 k-points): 62 s on 16 vCPUs (Intel Xeon).", "Together these used 36 vCPU-minutes."]}}